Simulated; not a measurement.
{"formula": "La8Ga2Sn", "space_group": "C2/m", "property": "orbital make-up of the electronic states", "method": {"name": "r²SCAN, with Löwdin's projections of the states", "program": "our DFT code", "known_error": "In our tests on 61 crystals, our DFT code and VASP agreed within 0.05 eV on a centre and 1 point on a share nine times in ten, but another choice of orbitals often changes a share by 10 to 60% of itself, and typically moves a centre by 0.1 eV, or by 0.3 for an early metal's d and 0.7 for a metal's p."}, "notes": ["Our DFT code projects the states on free atoms' orbitals, made orthogonal by Löwdin's method, and our own script averages over energy, so counts and shares are approximate.", "A shell's centre is the mean energy of the middle 80% of its filled states, over all its element's atoms, and its marks are the means around their 10% and 90% points. Its count includes its share of the bonds, so a formally empty shell has one too.", "Energies are from the Fermi level, and states are counted down to −12 eV, or −17 for La 5d, Ga 4s, Ga 4p, Sn 5s and Sn 5p. A shell may have gaps between its marks, so its centre is a mean and needn't be a level. Weight in a distant band can pull a mark far out, and the centre too.", "Densities of states are of both spins, and are converged to about 5%, except beside narrow peaks and in dips. Those at the Fermi level are averaged over about 0.1 eV, so beside a steep edge they take in its tail.", "The rest of the states lies in shells that aren't named, such as most elements' outer s, or in no orbital, as between the atoms. Most metals' empty p shells aren't projected on, so their neighbours' counts and shares take in part of that weight.", "The d shell of La is wide enough to take in part of the neighbours' states, so its weight in the filled states and at the Fermi level can be too high.", "The f shell of La is empty in the free atom, so its count is mixed in from other states, and its weight in the filled states and at the Fermi level depends much on the projection.", "These states are calculated without spin–orbit coupling, which would split Sn 5p."], "values": {"filled_shells": {"La 5d": {"electrons_per_atom": 2.3, "centre_eV": -1.23, "lower_mark_eV": -3.9, "upper_mark_eV": -0.2}, "La 4f": {"electrons_per_atom": 0.1, "centre_eV": -0.83, "lower_mark_eV": -2.5, "upper_mark_eV": -0.1}, "Ga 4s": {"electrons_per_atom": 1.2, "centre_eV": -5.86, "lower_mark_eV": -6.0, "upper_mark_eV": -5.4}, "Ga 4p": {"electrons_per_atom": 2.0, "centre_eV": -1.37, "lower_mark_eV": -2.3, "upper_mark_eV": -0.5}, "Sn 5s": {"electrons_per_atom": 1.4, "centre_eV": -7.1, "lower_mark_eV": -7.2, "upper_mark_eV": -6.6}, "Sn 5p": {"electrons_per_atom": 2.8, "centre_eV": -1.88, "lower_mark_eV": -2.5, "upper_mark_eV": -0.8}}, "states_at_the_fermi_level_per_eV_per_atom": 0.84, "mean_states_per_eV_per_atom_in_ranges_from_the_fermi_level": {"−1.5 to 0 eV": 1.02, "−0.3 to 0 eV": 0.88, "0 to 0.3 eV": 0.96, "0 to 1.5 eV": 1.33}, "shares_at_the_fermi_level_percent": {"La 5d": 74, "La 4f": 9, "Ga 4p": 6, "Sn 5p": 2, "Ga 4s": 1, "the rest": 8}, "states_at_the_fermi_level_per_eV_per_atom_of_its_element": {"La 5d": 0.86, "La 4f": 0.11, "Ga 4s": 0.03, "Ga 4p": 0.26, "Sn 5s": 0.023, "Sn 5p": 0.17}}, "structure": {"cell": {"a": 17.955, "b": 4.939, "c": 8.305, "beta": 111.44}, "sites": [["La", "4i", 0.1119, 0, 0.4415], ["La", "4i", 0.1718, 0, 0.9282], ["La", "4i", 0.338, 0, 0.7453], ["La", "4i", 0.4459, 0, 0.2577], ["Ga", "4i", 0.2828, 0, 0.3212], ["Sn", "2a", 0, 0, 0]], "relaxed_in": "r²SCAN", "starting_structure": "a calculated one from the Alexandria database"}, "ground_state": {"method": "r²SCAN", "program": "our DFT code", "energy_above_hull_meV_per_atom": 46, "magnetic_order": "none"}, "notes_on_the_results": {"notes": ["Within 1.5 eV of the Fermi level the density of states, per eV and atom and averaged over about 0.1 eV, is highest (2.14) at the upper end of that range. Within 1.5 eV of the Fermi level it is lowest (0.84) at the Fermi level."]}, "run_times": {"this_property": ["Our DFT code, r²SCAN single point with density of states (11 atoms, 320 k-points, 1,764-point k-mesh for the density of states): 3.9 min on 16 vCPUs (Intel Xeon)."]}}